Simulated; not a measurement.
{"material": "amorphous As₁₃Te₈₇", "nominal_atomic_percent": {"As": 13.0, "Te": 87.0}, "how_its_cells_were_made": "A learned potential (a NEP) cooled 6 melts of about 100 atoms (starting temperature 1200 K) at 0.7 to 2.1 K/ps, under 0.3 GPa, and another, PET-MAD, annealed them. VASP, in r²SCAN+rVV10 without spin, then relaxed each glass's atoms and volume at 0 K. The melts were cooled under a load, which was chosen to bring six trial glasses near their measured densities. So fast a quench leaves more disorder than a real glass has, and the composition may really crystallise or unmix.", "cell": "Number 1 of 6. One cell's values scatter about the glass's.", "atoms_in_the_cell": {"As": 14, "Te": 90}, "structure": {"method": "A learned potential's quench, last relaxed in r²SCAN+rVV10 by our DFT code.", "cubic_cell_side_angstrom": 15.383, "positions_angstrom": {"As": [[4.36, 8.54, 3.67], [1.19, 4.22, 14.56], [14.53, 14.39, 9.17], [14.61, 6.59, 12.0], [11.51, 3.65, 1.33], [8.7, 3.11, 0.31], [12.58, 2.17, 8.51], [9.13, 7.12, 7.65], [10.1, 10.22, 3.68], [8.68, 6.62, 10.03], [13.12, 14.27, 14.64], [1.89, 9.99, 13.45], [11.68, 7.42, 1.35], [12.41, 10.38, 8.81]], "Te": [[2.82, 0.4, 7.75], [3.41, 7.32, 15.31], [11.97, 4.88, 14.39], [2.32, 8.2, 9.65], [9.7, 14.84, 11.6], [11.13, 10.17, 6.39], [3.3, 13.11, 15.19], [8.09, 10.19, 8.02], [15.24, 0.21, 13.83], [4.96, 15.27, 14.74], [4.3, 3.06, 5.61], [3.42, 8.21, 6.08], [14.78, 9.85, 12.41], [11.49, 13.38, 5.98], [13.17, 8.78, 3.09], [2.62, 11.68, 5.97], [0.95, 2.87, 7.5], [0.01, 6.78, 9.47], [14.75, 10.84, 7.7], [1.22, 10.8, 9.76], [4.19, 11.16, 3.41], [5.59, 12.43, 10.62], [12.03, 6.8, 11.33], [5.68, 1.74, 3.08], [13.43, 9.71, 14.89], [6.36, 14.41, 1.93], [12.62, 7.82, 5.68], [11.38, 0.95, 3.4], [5.41, 10.96, 13.11], [9.52, 3.82, 13.34], [11.53, 12.89, 8.92], [14.9, 5.97, 0.24], [9.29, 15.18, 0.21], [12.47, 13.02, 12.38], [6.14, 5.93, 9.76], [13.88, 4.49, 2.45], [1.66, 14.53, 9.9], [2.91, 1.71, 1.88], [2.3, 6.16, 13.05], [13.46, 0.88, 10.66], [14.76, 2.05, 0.65], [8.75, 2.95, 9.24], [1.16, 12.54, 13.35], [6.86, 0.52, 7.39], [9.64, 9.06, 0.97], [9.71, 4.66, 6.9], [12.79, 2.93, 5.05], [1.1, 5.51, 4.27], [1.76, 2.18, 4.48], [8.72, 12.71, 9.81], [13.96, 12.45, 4.01], [5.45, 8.41, 11.8], [11.98, 6.4, 8.53], [3.41, 2.15, 12.69], [10.39, 5.63, 2.87], [9.34, 7.98, 13.57], [7.02, 8.02, 4.17], [8.88, 9.2, 10.57], [1.56, 9.55, 0.65], [3.18, 4.59, 7.77], [7.54, 1.3, 11.4], [15.22, 12.03, 1.29], [7.25, 4.31, 5.53], [1.07, 8.31, 4.57], [5.59, 10.09, 0.87], [6.42, 7.0, 6.9], [8.31, 1.79, 4.56], [10.78, 12.66, 3.16], [14.03, 0.65, 6.92], [1.73, 3.38, 10.81], [10.27, 0.93, 8.07], [5.5, 13.93, 5.97], [7.67, 11.87, 1.01], [14.61, 5.08, 6.35], [11.45, 0.92, 14.29], [8.4, 13.21, 13.71], [1.76, 13.95, 2.15], [0.87, 13.65, 5.24], [5.49, 4.11, 12.81], [3.04, 4.58, 1.2], [11.15, 11.25, 14.08], [13.97, 0.1, 2.5], [7.66, 10.81, 4.57], [7.92, 13.84, 4.49], [14.68, 3.89, 12.12], [5.1, 0.83, 9.6], [6.74, 7.09, 13.88], [5.94, 3.38, 0.12], [5.3, 10.52, 8.69], [7.88, 5.34, 1.44]]}}, "density": {"method": "The volume that VASP's r²SCAN+rVV10 gave after the learned potential's quench.", "known_error": "It was about 4% under the measured density in 32 chalcogenide glasses and films.", "g_per_cm3": 5.72}, "thermal_conductivity": {"method": "Calculated by the harmonic theory of Allen and Feldman, in r²SCAN+rVV10 without spin, by our plane-wave PAW DFT code. That relaxed the cell's atoms again at its volume, to 0.003 eV/Å, and found its force constants by perturbation theory, at 300 eV and Γ. They were interpolated to 4×4×4 wavevectors. The long-ranged forces of the Born charges are left out in this cell, where the filled and empty levels at that k-point, which may be a defect's, lie within 0.5 eV, and the levels there are smeared by 0.05 eV. A mode's diffusivity sums its couplings to the others by the heat flux, and we gave that sum's delta function a Gaussian's standard deviation of 0.25 meV, which is four spacings of the lower half of the modes. The modes have Bose–Einstein statistics, and the structure is frozen at every temperature. Anharmonicity, the long free paths of sound waves, any electrons' heat and a film's interfaces are left out.", "known_error": "It usually reads low, and it failed its check on changes. For about 35 chalcogenide glasses and films at room temperature, it gave a median of about 0.75 of the measured value, and 0.6 to 1.15 for eight in ten. Most bulk selenides read about 0.7, as did Ge₂Sb₂Te₅, the best-measured film, while one laboratory's films and two Te-rich glasses mostly read high. It followed the changes among bulk Ge–Ga–Se glasses, but among like tellurides it did worse than assuming none. Other temperatures are unchecked, and many such glasses soften or crystallise below 600 K.", "cautions": ["Some of these results are doubtful; see the notes after them."], "at_300_k_w_per_m_k": 0.155, "along_x_y_and_z_at_300_k_w_per_m_k": [0.169, 0.143, 0.154], "by_temperature_w_per_m_k": {"100 K": 0.147, "150 K": 0.152, "200 K": 0.154, "250 K": 0.155, "300 K": 0.155, "400 K": 0.156, "500 K": 0.156, "600 K": 0.156}, "notes_on_the_results": {"cautions": ["In this cell, some interpolated modes away from Γ are imaginary, and are left out."]}}, "notes_on_the_results": {"remarks": ["1 of the 6 melts showed Bragg peaks at first, and ended amorphous only when cooled again, faster."]}, "run_times": ["r²SCAN+rVV10 relaxation, perturbation theory and Allen–Feldman sums in our DFT code (104 atoms): 4,089 s on 16 vCPUs (AMD EPYC)."]}